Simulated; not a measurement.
{"property": "capture of carriers at a defect's level", "host": "wurtzite AlN", "formula": "AlN", "space_group": "P6_3mc", "defect": "Hf on a site of Al next to O on a site of N", "symbol": "Hf_Al–O_N", "level": "(0/-1)", "series": ["Capture at the levels of Hf_Al–O_N in wurtzite AlN", "Capture at the (0/-1) level of Hf_Al in wurtzite AlN, alone and with a neighbouring defect", "Capture at the (0/-1) level of O_N in wurtzite AlN, alone and with a neighbouring defect"], "method": "Every value is calculated by DFT, and not measured, in our plane-wave PAW DFT code. Each is under its method's name: the screened hybrid HSE06; DD-r²SCAN, which is r²SCAN with a share of 1/ε∞ = 0.236 of unscreened exact exchange; the middle-range hybrid HISS; or plain r²SCAN, whose gap is too narrow. The cell has 160 sites, on r²SCAN's lattice, with one mean-value k-point and smooth cutoffs centred on 510 eV (HSE06 and HISS) and 540 eV (DD-r²SCAN and r²SCAN). Each charge's start came from a search of many sites, shapes and spins in r²SCAN and HSE06, on an earlier build. HSE06 relaxed those starts. To find two states that a downhill path joins, one charge's structure is then given the other charge and relaxed. Each method relaxed both states at those spins, and followed each along the line through the minima, with closed shells kept unpolarised. Lower electronic states were searched for at both minima's structures, and not at the other points. The points take a looser SCF tolerance than the default, which moved a test's energy by under 0.2 meV. Where the carrier leaves its orbital on the defect, the difference of the two curves is extended as a straight line. Levels have Kumagai and Oba's correction (Phys. Rev. B 89, 195205), and count from that method's own band edges. The ions beyond the cell are added, as a second vibration that a point charge displaces, to the relaxation energies, Huang–Rhys factors, light, barriers and cross-sections. Cross-sections follow Alkauskas, Yan and Van de Walle (Phys. Rev. B 90, 075202), on each method's anharmonic curves. All take HSE06's electron–phonon coupling with the bands within 26 meV of the edge, uncorrected for the cell's charge, and a point charge's Sommerfeld factor at HSE06's harmonic mean mass. That analysis is by our own code. There is no spin–orbit coupling, dispersion term, vibrational entropy or narrowing of the gap by vibrations.", "lab_check": {"result": "This kind missed most of the marks that were set before it was compared with measurements. Only its levels passed. The figures are HSE06's, mostly for Si, Ge and GaN, and no gate oxide or silicon nitride was checked.", "levels": "Passed in HSE06 and DD-r²SCAN, and missed in the other two. 55 of 57 were found, and missed by 0.13 eV on average (10% of the gap), and by up to 0.67. DD-r²SCAN's missed by 0.13, HISS's by 0.18 and r²SCAN's by 0.28. Differences within a host missed by 0.14 eV, which is 90% of their mean size, though those over 0.2 eV had the right sign in 93% of pairs. The only three in oxides (Ga₂O₃ and ZnO) were all about 0.4 eV too shallow (34 to 71% of their depth). HSE06's gaps of GaN and AlN are 8% too narrow, and the other hybrids' 5 to 16% too wide. Oxides' gaps may be further off.", "relaxation_energies": "Missed. 20 were too large by 0.17 eV on average (53% of the measured mean), as an offset and not a factor, and the other hybrids' were larger still. In GaN about 0.07 eV of that comes from how the measured ones are defined. Changes within a host were good to 28%, and those over 0.1 eV had the right sign in 96% of pairs. Ten phonon energies were 37% too low, largely as they leave out the ions beyond the cell.", "light": "Missed. All 16 energies were too low, by 0.45 eV on average (17%; DD-r²SCAN's missed by 12% and HISS's by 11%) and by up to 1.3 in ZnO, though changes over 0.2 eV within a host all had the right sign. Ten widths in GaN were within 11% on average, but their order was unreliable.", "cross_sections": "Missed badly. 30 of 44 got a value. The 16 that release under three times their relaxation energy were off by a median factor of 10, and by up to 10⁵. The other 14 were off by a median factor of about 6,000, and by up to 10¹⁰ or more, nearly all too low, as were all 7 at attractive centres.", "barriers": "Missed. The cross-sections' own had a value for only 11, which missed by 0.02 eV on average, or as much as their size. Of the 16 classical barriers on the curves, 8 were under 0.1 eV, and the rest were 0.12 to 2.3 eV. So a high barrier or a small cross-section here doesn't show that the real capture is slow."}, "known_error": "A random sample, of 69 levels of 25 defects, was repeated in HSE06 in a cell about twice as large, at one k-point. In gaps over 2 eV the levels moved by 0.3% of the gap on average, the relaxation energies by 1.5% of their mean and the barriers by 5% of theirs. In narrower gaps those were 1.3%, 7% and 27%, the last mostly in a few cases. Cross-sections typically moved under twofold, but at worst by over 10⁵ (in Ge). By the later, fuller set of those repeats, about one in nine distances between the minima, and one in seven Huang–Rhys factors, moved by 10% or more. Searching 26 crossings in all coordinates changed their barriers by about 20% of their mean, and lowered 5 by over 0.1 eV. In a small cell, VASP's HSE06 repeated 172 sums of the two relaxation energies to 0.3% of their mean in the wider gaps, and to 0.5% in the narrower. In one more it ended in another electronic state, and was 55% higher. A barrier that rests on an extended curve is rough. Searching 61 defects again, with three times the random moves, found a lower state at 7 of their 183 stable charges (4%).", "definitions": "Q is the mass-weighted distance along the straight line from the higher charge's minimum (x = 0) to the lower's (x = 1). A charge's relaxation energy is its energy at the other's structure above its own minimum. Its phonon energy is from the cell's curvature along Q about that minimum, and its Huang–Rhys factor counts the phonons in its relaxation. A barrier on the curves is the least classical energy at which the two states meet, with the carrier at its band's edge. Tunnelling or a crossing off the line can make a real activation energy far lower, and a repulsive centre's field adds to it. Marcus's is (released − λ)²/4λ, for the mean relaxation energy λ, where the two are within twofold. A capture is inverted if it releases more than the final charge's relaxation energy. Light's energies are vertical ones, between the level and that band's edge. They're given where they lie in the gap and both charges keep the carrier on the defect, and don't show that it glows. A width is at half height, for a Gaussian. It takes one vibration along the line for all those in the cell, and so is narrower than they would give wherever soft and stiff ones both take part. A cross-section is for direct capture by many phonons alone, into one final structure, and is the coefficient over √(3kT/m), with the density-of-states mass. It leaves out capture through excited or hydrogen-like states, other vibrations, Auger capture and light, so a real one can be far larger. The carrier is taken to be in its band, though many oxides trap holes by themselves. A host's atom between the sites, with an empty site beside it, has sometimes just swung aside by about 1 Å, with its bonds whole. A small v is a vacancy.", "notes_with_values_in_HSE06_unless_they_name_another_method": ["Some of these results are doubtful; see the notes after them."], "band_gap_eV": {"HSE06": 5.59, "DD-r²SCAN": 6.65, "HISS": 6.62, "r²SCAN": 4.91}, "level_above_valence_band_eV": {"HSE06": 4.85, "DD-r²SCAN": 5.35, "HISS": 5.41, "r²SCAN": 4.25}, "distance_between_the_minima_u½Å": {"HSE06": 1.63, "DD-r²SCAN": 1.68, "HISS": 1.68, "r²SCAN": 1.63}, "longest_move_of_an_atom_Å": {"HSE06": 0.09, "DD-r²SCAN": 0.1, "HISS": 0.1, "r²SCAN": 0.09}, "part_of_each_relaxation_energy_from_ions_beyond_the_cell_eV": 0.2, "states": [{"charge": 0, "net_spin_μB": 0, "structure_in_HSE06": "One O lies between the sites, with 3 Al at 1.79 to 2.02 Å and 1 Hf at 2.10 Å. One Hf lies on a 4-fold site of Al, with 4 N at 2.03 to 2.93 Å and 1 O at 2.10 Å. A 4-fold site of N is empty, 1.02 Å from the O and 1.73 Å from the Hf. Those two atoms are 2.10 Å apart.", "relaxation_energy_eV": {"HSE06": 0.71, "DD-r²SCAN": 0.75, "HISS": 0.76, "r²SCAN": 0.71}, "phonon_energy_meV": {"HSE06": 40, "DD-r²SCAN": 40, "HISS": 40, "r²SCAN": 39}, "Huang_Rhys_factor": {"HSE06": 15.0, "DD-r²SCAN": 16.0, "HISS": 16.0, "r²SCAN": 15.0}}, {"charge": -1, "net_spin_μB": 1, "structure_in_HSE06": "One O lies between the sites, with 3 Al at 1.78 to 1.93 Å and 1 Hf at 2.09 Å. One Hf lies 0.35 Å from a 4-fold site of Al, with 1 O at 2.09 Å, 4 N at 2.09 to 2.84 Å and 1 Al at 2.70 Å. A 4-fold site of N is empty, 1.10 Å from the O and 1.64 Å from the Hf. Those two atoms are 2.09 Å apart.", "relaxation_energy_eV": {"HSE06": 0.7, "DD-r²SCAN": 0.74, "HISS": 0.75, "r²SCAN": 0.69}, "phonon_energy_meV": {"HSE06": 41, "DD-r²SCAN": 41, "HISS": 41, "r²SCAN": 40}, "Huang_Rhys_factor": {"HSE06": 14.0, "DD-r²SCAN": 15.0, "HISS": 15.0, "r²SCAN": 14.0}}], "electron_capture": {"reaction": "Hf_Al–O_N(0) + e⁻ → Hf_Al–O_N(-1)", "centre": "neutral", "energy_released_eV": {"HSE06": 0.74, "DD-r²SCAN": 1.29, "HISS": 1.21, "r²SCAN": 0.65}, "barrier_on_the_curves_eV": {"HSE06": 0.0, "HISS": 0.07, "r²SCAN": 0.0}, "Marcus's_barrier_eV": {"HSE06": 0.0, "DD-r²SCAN": 0.1, "HISS": 0.07, "r²SCAN": 0.0}, "emitted_light_eV": {"DD-r²SCAN": 0.55, "HISS": 0.46}, "absorbed_light_that_frees_the_carrier_eV": {"HSE06": 1.46, "DD-r²SCAN": 2.05, "HISS": 1.97, "r²SCAN": 1.36}, "doubts_on_the_cross_section": "The coupling along the line is very weak, as it is where symmetry forbids it, so other vibrations, or a band just past the edge, may carry the capture.", "direct_multiphonon_cross_section_at_300_K_cm²": {"HSE06": 2.8e-18, "DD-r²SCAN": 3.5e-19, "HISS": 6.6e-19, "r²SCAN": 2.7e-18}, "its_range_among_the_hybrids_in_decades": 0.9, "in_HSE06": {"coupling_eV_per_u½Å": 0.0009, "coupling_taken_at": "Hf_Al–O_N(-1)", "Sommerfeld_factor_at_300_K": 1.0, "coefficient_at_300_K_cm³_per_s": 5.9e-11, "cross_section_cm²": {"150 K": 4.2e-18, "450 K": 2.1e-18}, "its_activation_energy_near_300_K_eV": -0.02}}, "hole_capture": {"reaction": "Hf_Al–O_N(-1) + h⁺ → Hf_Al–O_N(0)", "centre": "attractive", "energy_released_eV": {"HSE06": 4.85, "DD-r²SCAN": 5.35, "HISS": 5.41, "r²SCAN": 4.25}, "barrier_on_the_curves_eV": {"HSE06": "over 2.5", "DD-r²SCAN": "over 2.5", "HISS": "over 2.5", "r²SCAN": "over 2.5"}, "Marcus's_barrier_eV": {"HSE06": "over 2.5", "DD-r²SCAN": "over 2.5", "HISS": "over 2.5", "r²SCAN": "over 2.5"}, "emitted_light_eV": {"HSE06": 4.14, "DD-r²SCAN": 4.6, "HISS": 4.64, "r²SCAN": 3.55}, "its_width_at_0_K_eV": {"HSE06": 0.49, "DD-r²SCAN": 0.5, "HISS": 0.5, "r²SCAN": 0.49}, "absorbed_light_that_frees_the_carrier_eV": {"HSE06": 5.55, "DD-r²SCAN": 6.1, "HISS": 6.16}, "doubts_on_the_cross_section": "In HSE06 the capture releases over three times its relaxation energy, where one vibration gives far too little, and other routes usually take over. The coupling along the line is very weak, as it is where symmetry forbids it, so other vibrations, or a band just past the edge, may carry the capture. An attractive centre often captures much faster through its hydrogen-like states.", "direct_multiphonon_cross_section_at_300_K_cm²": {"HSE06": "under 1e-24", "DD-r²SCAN": "under 1e-24", "HISS": "under 1e-24", "r²SCAN": "under 1e-24"}, "in_HSE06": {"coupling_eV_per_u½Å": 0.0008, "coupling_taken_at": "Hf_Al–O_N(0)", "Sommerfeld_factor_at_300_K": 16.0}}, "agreement_between_methods": {"the_level_lies": {"in the gap's upper half": "HSE06, DD-r²SCAN, HISS and r²SCAN"}, "the_lower_barrier_on_the_curves_is": {"the electron's": "HSE06, DD-r²SCAN, HISS and r²SCAN"}, "the_electron's_capture_is": {"inverted": "HSE06, DD-r²SCAN and HISS", "not inverted": "r²SCAN"}, "the_hole's_capture_is": {"inverted": "HSE06, DD-r²SCAN, HISS and r²SCAN"}, "range_of_λ_among_the_hybrids_as_percent_of_its_mean": 7}, "atoms_in_HSE06": {"orbital_that_takes_the_carrier": "By Löwdin's projections at x = 0.5 and one k-point, which can make like atoms differ, it has 52% on Hf1 (mostly d) and 8% on Al3 (mostly p), and 3% on the half of the atoms that is furthest from the defect.", "bonds_and_near_distances_that_change_most_Å_from_0_to_-1": ["Al4–O1 2.024 → 1.934", "N5–Hf1 2.929 → 2.842", "N3–Hf1 2.173 → 2.241", "N2–Hf1 2.028 → 2.089", "N1–Hf1 2.027 → 2.086", "Al1–N4 1.887 → 1.923"], "columns": "atom | place at x = 0, in Å from the defect's middle | move to x = 1, in Å | moments at x = 0 and 1, in μB | Bader charges likewise", "nearest_atoms": ["O1 | 0.67 0.39 0.53 | 0.00 0.01 0.08 | 0.00 0.02 | -1.74 -1.77", "Hf1 | -1.07 -0.62 -0.09 | 0.06 0.04 -0.06 | 0.00 0.40 | 2.03 1.77", "Al1 | 2.08 -0.69 0.31 | -0.04 -0.02 -0.04 | 0.00 0.03 | 2.49 2.48", "Al2 | 0.44 2.15 0.31 | -0.04 -0.03 -0.04 | 0.00 0.03 | 2.49 2.48", "Al3 | 0.31 0.18 -2.41 | 0.03 0.02 0.07 | 0.00 0.09 | 1.65 1.43", "Al4 | 0.47 0.27 2.54 | -0.01 -0.01 -0.01 | 0.00 0.00 | 2.50 2.50", "N1 | -2.83 0.30 -0.51 | -0.04 0.00 0.02 | 0.00 0.03 | -2.29 -2.34", "N2 | -1.15 -2.60 -0.51 | -0.02 -0.03 0.02 | 0.00 0.03 | -2.29 -2.35", "N3 | -1.15 -0.66 2.08 | -0.01 -0.01 0.01 | 0.00 0.01 | -2.32 -2.34", "N4 | 2.08 -0.74 2.20 | 0.00 -0.02 -0.01 | 0.00 0.00 | -2.47 -2.46", "N5 | -1.27 -0.74 -3.01 | 0.01 0.01 0.04 | 0.00 0.03 | -2.50 -2.51"]}, "curves_in_HSE06": {"columns": "x | Q in u½Å | the cell's energy in eV above its own minimum, of Hf_Al–O_N(0) | of Hf_Al–O_N(-1). Brackets mark a point that the curve leaves out, as one charge's electrons are changing their state there or before it, and a dash one that wasn't obtained.", "points": ["-2.36 | -3.86 | 2.587 | –", "-1.71 | -2.79 | 1.390 | –", "-1.11 | -1.80 | 0.593 | (2.001)", "-0.53 | -0.86 | 0.137 | 1.120", "0.00 | 0.00 | 0.000 | 0.498", "0.25 | 0.41 | 0.031 | 0.284", "0.50 | 0.82 | 0.127 | 0.128", "0.75 | 1.22 | 0.287 | 0.032", "1.00 | 1.63 | 0.513 | 0.000", "1.52 | 2.48 | 1.203 | 0.146", "2.05 | 3.35 | 2.216 | 0.608", "2.59 | 4.22 | 3.554 | 1.407", "3.14 | 5.12 | 5.288 | 2.608"]}, "host_crystal": {"primitive_cell_Å": ["3.1071 0.0000 0.0000", "-1.5536 2.6908 0.0000", "0.0000 0.0000 4.9789"], "supercell_matrix": [[-4, 0, 0], [1, -2, 2], [2, 5, 0]], "nearest_image_Å": 12.4, "means_over_directions_in_r²SCAN": {"optical_permittivity": 4.24, "static_permittivity": 8.23, "mean_longitudinal_optical_phonon_meV": 113}, "masses_of_one_band_and_valley_in_HSE06": {"electron": {"density_of_states": 0.3, "harmonic_mean": 0.3}, "hole": {"density_of_states": 1.6, "harmonic_mean": 0.64}}}, "notes_on_the_results": {"notes_with_values_in_HSE06_unless_they_name_another_method": ["In Hf_Al–O_N(0), O has left its site.", "In Hf_Al–O_N(-1), O has left its site."]}, "run_times": ["HSE06 relaxation and search for lower electronic states in our DFT code, 3 runs (160 atoms): 20 to 24 s each on one H100.", "HSE06 in our DFT code: both charges' relaxations, the points of both curves, and the searches for lower electronic states (160 atoms): 140 s on one H100.", "HSE06 relaxation of the perfect supercell, and band edges in the primitive cell, in our DFT code (160 atoms): 10 s on one H200.", "HSE06 electron–phonon couplings with the band edges in our DFT code (160 atoms): 97 s on one H100.", "DD-r²SCAN in our DFT code: both charges' relaxations, the points of both curves, and the searches for lower electronic states (160 atoms): 184 s on one H100.", "DD-r²SCAN relaxation of the perfect supercell, and band edges in the primitive cell, in our DFT code (160 atoms): 15 s on one H200.", "HISS in our DFT code: both charges' relaxations, the points of both curves, and the searches for lower electronic states (160 atoms): 188 s on one H100.", "HISS relaxation of the perfect supercell, and band edges in the primitive cell, in our DFT code (160 atoms): 26 s on one H200.", "r²SCAN in our DFT code: both charges' relaxations, the points of both curves, and the searches for lower electronic states (160 atoms): 520 s on 32 vCPUs (Intel Xeon 6975P-C).", "r²SCAN relaxation of the perfect supercell, and band edges in the primitive cell, in our DFT code (160 atoms): 20 s on one H200."]}